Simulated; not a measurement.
{"property": "core-level binding energies and their shifts (XPS)", "surface": "bare bixbyite In₂O₃(111)", "species": "F2 (fluorine), after a reaction on the surface. It is split into 2 × F (bonded to the surface's In). Within the adsorbate 1 F–F bond opened. Within the slab 2 In–O bonds opened and 1 O–O and 1 In–O bonds formed.", "structure_from": "r²SCAN+rVV10 in our DFT code relaxed it, after a search with a learned potential. That search was for the whole adsorbate and met this product on the way, so other products may lie lower, and the barrier to it wasn't calculated. In that functional it lies at -4.06 eV from the clean slab and the free adsorbate.", "series": ["Core levels of the products of the adsorption of fluorinating gases on bare bixbyite In₂O₃(111), changing the gas", "Core levels of the products of the adsorption of F2 on bare oxides, changing the oxide", "Core levels of the products of the adsorption of F2 on bixbyite In₂O₃(111), changing how the surface is ended"], "slab": "The slab was cut from the bulk crystal, with 3 trilayers, of which the lowest is held. Its back is bare and relaxed. Here its cell has 72 O, 48 In and 2 F in all, on 1.78 nm², which makes 0.56 of the added species per nm².", "definition": "A binding energy is the energy that takes one electron out of that atom's core shell, with the other electrons relaxed and the nuclei held, as in the main line of an X-ray photoelectron spectrum (XPS). It counts from the clean face's vacuum level, with the substrate's own lines held where they are on the clean face, as spectra are aligned in practice. A measured spectrum counts from the sample's Fermi level, and so lies several eV lower, so it's the distances between the lines here, the substrate's included, that compare with one. A shift is this line less the other, so that a positive one is a higher binding energy. Its initial-state part is the change in the depth of the shell's Kohn–Sham level without a hole, and its final-state part is the rest, which is negative where the hole is better screened. Satellites, multiplets and vibrations are left out.", "method": "Plane-wave PAW DFT in VASP 6.6.1, in r²SCAN, HSE06 and PBEsol, all on that one structure, with a cutoff of 450 eV, real-space projectors, Gaussian smearing of 0.05 eV, the Γ point, and the Coulomb kernel cut off across the vacuum. The PAW files are O, In_d and F. Each energy is the difference of two self-consistent total energies, with and without the hole (ΔSCF). The hole is spherical and has no spin, and the rest of the core is frozen. The runs have no spin. The electron leaves the slab. Our own classical correction turns the thin slab, with a hole in every cell, into a thick solid with one hole. It treats the hole as a charge in a layered dielectric (after Komsa and Pasquarello, Phys. Rev. Lett. 110, 095505, 2013), whose permittivity is the slab's own answer to a field in r²SCAN. With a hole the bands' fillings are held, with few or no empty bands, so VASP's warnings of too few bands and of their order are expected. The energy is minimised until a step gains under 3 meV, or for at most 16 steps (twice, if those still gain over 30), in PBEsol from the ground state's orbitals, and then in each other functional from the last one's. That aims at the state which grows out of the ground state, though where the hole pulls an empty level down, electrons can drift into it. Charges are Bader's, from critic2, and count the hole's own. They're only a rough guide to a shift, since a hole makes its atom's basin swell, and the border between two atoms of one element moves easily. So a species' gain of Bader electrons overstates what the hole draws from the slab, most of all where its atom is bonded to the surface. A bond here is a distance within about 0.4 Å of the sum of two covalent radii.", "scale": "The calculation gives only differences, so each functional is made to match one measured line of each element, which no shift depends on: F 1s at 694.31 eV in HF gas (as given by Beach, 1985); In 3d5/2 at 443.9 eV from the Fermi level in indium (as given by the X-Ray Data Booklet), with HSE06 made to match r²SCAN on InMe3 gas instead; O 1s at 539.9 eV in H2O gas (as given by Ozaki et al., 2016). ", "known_errors": "Our lab check was on OH, water and small molecules on oxides, half of them on TiO₂. r²SCAN missed 14 measured shifts between two lines of one element in one sample by 0.30 eV on average, or 11% of their mean size (HSE06 by 0.31 eV and PBEsol by 0.29 eV), and by 1.1 at most, and had the right sign in 14 of the 14 of 0.2 eV or more. It missed 4 distances between lines of unlike elements by 0.34 eV on average, or 0.16% (HSE06 by 0.26 eV and PBEsol by 0.53 eV), and by 0.5 at most. That met our own marks. It had no case like this one, with such a species on this sort of substrate, so these values' errors may be larger. The scale of In is set in a metallic crystal, and carries over to other materials less well. On such scales r²SCAN's binding energies of gases were off from measurements by -0.1 to +0.1 eV for Sn, -1.2 to -0.3 eV for Ti, -1.1 to -0.3 eV for Cr, +0.3 to +0.4 eV for Fe and +0.2 to +0.9 eV for Co (at most 0.3%), and no other element was tested. A distance between such a line and another element's has that error too, and shifts between like compounds should be surer. On the molecules by which we chose the PAW files, r²SCAN's shifts differed on average from those of all-electron PySCF, whose whole core relaxes, by 0.03 eV for F (3%; 8 molecules; 0.01 eV in the final-state part alone), 0.04 eV for In (2%; 3 molecules; 0.08 eV in the final-state part alone) and 0.03 eV for O (2%; 8 molecules; 0.05 eV in the final-state part alone). In tests on a few insulators and semiconductors, a line moved by 0.03 eV on average and 0.16 at most with the holes twice as far apart, at the same coverage (21 holes, in PBEsol); by 0.03 eV on average and 0.10 at most with a thicker slab (9 holes, in PBEsol); by 0.01 eV on average and 0.08 at most with a finer k-mesh (15 holes, in PBEsol); by 0.03 eV on average and 0.13 at most with a cutoff of 600 eV and exact projectors (9 holes, in r²SCAN). Between our thin slabs of one compound, the distance of the substrate's own lines from each other varies by up to about 0.4 eV (0.7 in SrTiO₃). No shift of a surface species from a free molecule was checked against measurements, and such a one also has the error of the face's vacuum level. The lines are for this coverage, and include the field of the species in the other cells. In three PBEsol tests outside metals, a quarter of the coverage moved a line by 0.14 to 0.37 eV, or 14 to 27% of the species' change to the vacuum level. A line also depends on its structure: bonds 0.02 Å shorter moved one molecule's Hf 4f by 0.22 eV.", "not_calculated": "The lines of 1 further sort of atom in or beside the species.", "substrate": {"about": "Its own lines are of a hole on one atom near the clean slab's middle, which is only 4 Å under its outermost atoms, moved by their initial-state shifts to the mean of that element's atoms there.", "binding_energy_eV": {"In 3d5/2": {"r²SCAN": 449.37, "HSE06": 449.38, "PBEsol": 449.3}, "O 1s": {"r²SCAN": 534.94, "HSE06": 534.9, "PBEsol": 535.11}}, "standard_deviation_of_those_atoms'_levels_in_r²SCAN_eV": {"In": 0.1, "O": 0.14}, "electronic_permittivity_in_the_slab's_middle_in_r²SCAN": 4.5, "change_of_the_vacuum_level_from_the_clean_face's_in_r²SCAN_eV": 0.3}, "lines": [{"line": "F 1s", "atom": "F1", "which_is": "F, bonded to 3 In of the surface", "atoms_like_it_with_itself": 1, "bond_lengths_ang": {"surface In": [2.2, 2.25, 2.26]}, "height_over_the_clean_face's_outermost_heavy_atom_ang": -0.6, "binding_energy_eV": {"r²SCAN": 690.53, "HSE06": 690.44, "PBEsol": 690.39}, "shifts": [{"from": "free F2's F bonded to F", "eV": {"r²SCAN": -6.21, "HSE06": -6.29, "PBEsol": -6.45}, "initial-state_part_in_r²SCAN_eV": -2.83, "final-state_part_in_r²SCAN_eV": -3.38}], "in_r²SCAN": {"bader_charge_without_and_with_the_hole_e": [-0.77, -0.05], "species'_gain_of_bader_electrons_with_the_hole": 0.26, "correction_for_the_hole's_images_already_included_eV": 1.65}}, {"line": "F 1s", "atom": "F2", "which_is": "F, bonded to 2 In of the surface", "atoms_like_it_with_itself": 1, "bond_lengths_ang": {"surface In": [2.12, 2.38]}, "height_over_the_clean_face's_outermost_heavy_atom_ang": 0.3, "binding_energy_eV": {"r²SCAN": 688.85, "HSE06": 688.74, "PBEsol": 688.82}, "shifts": [{"from": "free F2's F bonded to F", "eV": {"r²SCAN": -7.89, "HSE06": -7.99, "PBEsol": -8.03}, "initial-state_part_in_r²SCAN_eV": -4.64, "final-state_part_in_r²SCAN_eV": -3.25}], "in_r²SCAN": {"bader_charge_without_and_with_the_hole_e": [-0.78, -0.03], "species'_gain_of_bader_electrons_with_the_hole": 0.25, "correction_for_the_hole's_images_already_included_eV": 1.74}}, {"line": "In 3d5/2", "atom": "In3", "which_is": "surface In bonded to 4 O, and to 2 F of the species", "atoms_like_it_with_itself": 1, "bond_lengths_ang": {"O": [2.06, 2.1, 2.2, 2.25], "species F": [2.12, 2.26]}, "height_over_the_clean_face's_outermost_heavy_atom_ang": -1.2, "binding_energy_eV": {"r²SCAN": 450.05, "HSE06": 450.11, "PBEsol": 449.89}, "shifts": [{"from": "the substrate's own line", "eV": {"r²SCAN": 0.68, "HSE06": 0.73, "PBEsol": 0.6}, "initial-state_part_in_r²SCAN_eV": 0.45, "final-state_part_in_r²SCAN_eV": 0.23}], "in_r²SCAN": {"bader_charge_without_and_with_the_hole_e": [2.0, 2.42], "correction_for_the_hole's_images_already_included_eV": 1.61}}, {"line": "O 1s", "atom": "O4", "which_is": "surface O bonded to O and 2 In", "atoms_like_it_with_itself": 1, "bond_lengths_ang": {"O": [1.51], "In": [2.13, 2.42]}, "height_over_the_clean_face's_outermost_heavy_atom_ang": -0.2, "doubt": "Its energy was slow to settle, probably as electrons drifted into a level that the hole pulls down. So every functional's value may include some or all of that transfer, and a measured line may be split, or lie higher. ", "binding_energy_eV": {"r²SCAN": 537.04, "HSE06": 537.17, "PBEsol": 537.08}, "shifts": [{"from": "the substrate's own line", "eV": {"r²SCAN": 2.1, "HSE06": 2.27, "PBEsol": 1.97}, "initial-state_part_in_r²SCAN_eV": 1.68, "final-state_part_in_r²SCAN_eV": 0.42}], "in_r²SCAN": {"bader_charge_without_and_with_the_hole_e": [-0.65, -0.39], "correction_for_the_hole's_images_already_included_eV": 1.63}}, {"line": "O 1s", "atom": "O5", "which_is": "surface O bonded to O and 2 In", "atoms_like_it_with_itself": 1, "bond_lengths_ang": {"O": [1.51], "In": [2.19, 2.2]}, "height_over_the_clean_face's_outermost_heavy_atom_ang": -1.2, "doubt": "Its energy was slow to settle, probably as electrons drifted into a level that the hole pulls down. So every functional's value may include some or all of that transfer, and a measured line may be split, or lie higher. ", "binding_energy_eV": {"r²SCAN": 537.45, "HSE06": 537.48, "PBEsol": 537.52}, "shifts": [{"from": "the substrate's own line", "eV": {"r²SCAN": 2.51, "HSE06": 2.58, "PBEsol": 2.42}, "initial-state_part_in_r²SCAN_eV": 2.06, "final-state_part_in_r²SCAN_eV": 0.45}], "in_r²SCAN": {"bader_charge_without_and_with_the_hole_e": [-0.74, -0.45], "correction_for_the_hole's_images_already_included_eV": 1.62}}, {"line": "In 3d5/2", "atom": "In6", "which_is": "surface In bonded to 5 O, and to F of the species", "atoms_like_it_with_itself": 2, "bond_lengths_ang": {"O": [2.12, 2.16, 2.18, 2.19, 2.25], "species F": [2.38]}, "height_over_the_clean_face's_outermost_heavy_atom_ang": -0.8, "binding_energy_eV": {"r²SCAN": 449.31, "HSE06": 449.32, "PBEsol": 449.27}, "shifts": [{"from": "the substrate's own line", "eV": {"r²SCAN": -0.06, "HSE06": -0.07, "PBEsol": -0.03}, "initial-state_part_in_r²SCAN_eV": -0.25, "final-state_part_in_r²SCAN_eV": 0.19}], "in_r²SCAN": {"bader_charge_without_and_with_the_hole_e": [1.94, 2.37], "range_of_the_like_atoms'_initial-state_shifts_from_this_one_eV": [0.0, 0.16], "correction_for_the_hole's_images_already_included_eV": 1.64}}, {"line": "In 3d5/2", "atom": "In7", "which_is": "surface In bonded to 4 O, and to F of the species", "atoms_like_it_with_itself": 1, "bond_lengths_ang": {"O": [2.09, 2.12, 2.13, 2.13], "species F": [2.2]}, "height_over_the_clean_face's_outermost_heavy_atom_ang": -1.0, "binding_energy_eV": {"r²SCAN": 450.23, "HSE06": 450.32, "PBEsol": 450.08}, "shifts": [{"from": "the substrate's own line", "eV": {"r²SCAN": 0.86, "HSE06": 0.93, "PBEsol": 0.78}, "initial-state_part_in_r²SCAN_eV": 0.7, "final-state_part_in_r²SCAN_eV": 0.16}], "in_r²SCAN": {"bader_charge_without_and_with_the_hole_e": [1.92, 2.32], "correction_for_the_hole's_images_already_included_eV": 1.61}}], "agreement_of_the_functionals": {"shifts_whose_sign_they_agree_on": 6, "shifts_whose_sign_they_disagree_on": 0, "other_shifts_within_0.1_eV_of_zero_in_one_or_more": 1, "their_mean_span": "0.16 eV, or 6% of the shifts' mean size"}, "clean_face's_top_atoms'_binding_energies_in_r²SCAN_eV": ["O bonded to 3 In, 0.0 Å deep: 534.11", "In bonded to 6 O, 0.8 Å deep: 448.85", "In bonded to 6 O, 1.1 Å deep: 449.18", "In bonded to 5 O, 0.9 Å deep: 449.55", "O bonded to 4 In, 1.8 Å deep: 534.76", "O bonded to 3 In, 0.4 Å deep: 534.51", "O bonded to 3 In, 0.5 Å deep: 534.94"], "structure": {"about": "In Å, with z along the outward normal. The atoms with lines are numbered, and the rest of the species and the slab's nearest atoms follow.", "cell_ang": [[14.324, 0.0, 0.0], [-7.162, 12.405, 0.0], [0.0, 0.0, 19.0]], "atoms": ["F1 0.00 0.00 0.00", "F2 -1.63 -2.69 0.89", "In3 -0.21 -2.17 -0.61", "O4 2.62 -0.88 0.37", "O5 1.96 -1.81 -0.63", "In6 -3.68 -2.19 -0.19", "In7 1.93 0.97 -0.44", "O -0.03 -4.19 -0.96", "O 1.75 2.96 0.15", "O -2.02 -1.40 -1.36", "O 3.87 1.55 -1.08", "O -3.56 -0.22 0.60", "O 1.57 0.80 -2.53", "O -5.45 -3.32 0.31", "O -3.22 -4.14 -1.07", "In 4.02 -2.55 -0.68", "O 0.29 -2.10 -2.80", "O -5.24 -1.15 -1.43", "In -2.06 0.65 -0.62", "In 2.13 -1.19 -3.26", "O 3.71 -2.61 -2.82", "O -1.56 2.57 0.14", "O 5.36 -0.96 -1.25", "In -1.70 -5.55 -0.53", "O -1.35 0.78 -2.82", "O 3.47 -4.69 -0.76", "In 3.46 1.92 -3.19", "In 3.77 3.69 -0.29", "In -1.68 -1.29 -3.43", "In -0.15 -4.21 -3.25", "In -7.01 -2.05 -0.48"]}, "run_times": ["the ground state of a slab in VASP, in PBEsol and then r²SCAN and then HSE06, with its answer to a field (122 atoms): 3,558 s on 16 vCPUs (AMD EPYC).", "a core hole of a slab in VASP, in PBEsol and then r²SCAN and then HSE06, 7 runs (122 atoms): 2,041 to 2,903 s each on 16 vCPUs (AMD EPYC, Intel Xeon)."]}